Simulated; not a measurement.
{"formula": "Ag4NiF6", "space_group": "P4/mnc", "property": "relaxed structure and formation energy", "method": {"name": "r²SCAN+U (U = 2.4 eV on Ni)", "program": "dft", "known_error": "On oxides and halides with a U in our tests, it missed measured formation enthalpies by 0.03 eV per atom and volumes by 1% on average. Its competing phases and elements may have used any of our builds. Put on one zero, their energies agreed within 0.13 meV per atom in nine of ten, but about one magnetic run in fifty ended in another state."}, "notes": ["A learned potential took the relaxation's first steps, and DFT finished it. No distortion of lower symmetry was looked for, except any that an order of spins or orbitals brings, so the crystal may be unstable against one.", "The hull is built from a list of measured and predicted phases of these elements, in the same method. Most of those were relaxed by a learned potential and then loosely by DFT, which in a few left the potential's cell as it was.", "The energies of the metals with a U, and of O₂, F₂ and Cl₂, each have a shift that is fitted to measured formation enthalpies.", "In our tests on fluorides of Cr and Co, the method favoured the metal's higher valence by about 0.2 eV per metal atom, which bears on the energy above the hull.", "A label such as F1 counts that element's sites, in the structure's order.", "The formation energy is relative to fcc Ag, Ni's fitted energy and F₂'s fitted energy.", "Our list of phases has no other structure of this formula, so none was compared.", "In our tests on five chlorides and bromides, the gap in r²SCAN with a U was up to 1.5 eV too narrow. We have tested no fluoride, whose gap may be several eV too narrow.", "r²SCAN+U can choose the wrong magnetic order, or give one to a crystal that really has none."], "caution": "Some of these results are doubtful; see the notes after them.", "values": {"formation_energy_eV_per_atom": -1.435, "energy_above_hull_meV_per_atom": 51, "band_gap_eV": 1.17, "gap_is_direct": false, "least_direct_gap_eV": 1.18, "density_g_per_cm3": 6.6, "volume_Å3_per_atom": 13.82, "magnetic_order": "ferromagnetic", "kind_of_order_is_decided_in_this_method": false, "net_moment_μB_per_formula_unit": 2.0, "dimensions_of_bonding": 3, "is_polar": false, "nearest_neighbours_Å": {"Ni–F": 1.98, "Ag–F": 2.46}, "neighbours": {"Ag": "6 F (2 at 2.46, 2 at 2.49 and 2 at 2.57 Å) and 1 Ag at 2.80 Å [2 more F at 2.96 Å]", "Ni": "6 F (2 at 1.98 and 4 at 2.02 Å) [NiF₆ octahedron]", "F1": "1 Ni at 1.98 Å and 4 Ag at 2.49 Å", "F2": "1 Ni at 2.02 Å and 4 Ag (2 at 2.46 and 2 at 2.57 Å)"}, "shortest_distances_of_other_pairs_Å": {"Ag–Ni": 3.06}, "lowest_mixture_of_other_formulas": [{"formula": "AgF", "space_group": "P6_3/mmc", "share_of_atoms": 0.545, "formation_energy_eV_per_atom": -1.169, "structure_is_from": "our own calculations"}, {"formula": "AgNiF3", "space_group": "I4/mcm", "share_of_atoms": 0.455, "formation_energy_eV_per_atom": -1.866, "structure_is_from": "our own calculations"}], "energy_above_that_mixture_meV_per_atom": 51}, "structure": {"cell": {"a": 6.529, "c": 7.132}, "sites": [["Ag", "8g", 0.1515, 0.6515, 0.25], ["Ni", "2a", 0, 0, 0], ["F", "4e", 0, 0, 0.2771], ["F", "8h", 0.1019, 0.2927, 0]], "relaxed_in": "r²SCAN+U (U = 2.4 eV on Ni)", "before_relaxation": {"source": "a calculated one from the Alexandria database", "space_group": "P4/mnc", "cell": {"a": 6.664, "c": 7.314}, "sites": [["Ag", "8g", 0.1532, 0.6532, 0.25], ["Ni", "2a", 0, 0, 0], ["F", "4e", 0, 0, 0.2742], ["F", "8h", 0.0953, 0.2912, 0]]}}, "notes_on_the_results": {"notes": ["The lowest orders that were compared lie within 1 meV per magnetic atom of each other, so in this method the crystal would order only below about 10 K, if at all, unless other pairs of spins couple more strongly.", "Through its 6 F, Ag shares faces with 2 Ni, edges with 6 Ag, and corners with 6 Ag (Ag–F–Ag 168 to 171°). Through its 6 F, Ni shares faces with 8 Ag.", "The AgF in the mixture lies 20 meV per atom below a measured form, which is in space group Fm-3m (COD 9008598).", "The magnetic order is undecided, since the lowest states are too close to rank with confidence.", "Occupations of the d shells' natural orbitals, out of 1 for each spin, with U = 2.4 eV on Ni: Ni, majority 1.00 × 5 and minority 1.00 × 3, 0.12, 0.11.", "The band gap runs from the top of the valence bands at Γ in the minority spin to the bottom of the conduction bands at Γ in the other. The least direct gap within one spin lies at Γ."]}, "run_times": {"relaxation_and_ground_state": ["The learned potential PET-OMat, first guess at the structure, which DFT may not use (22 atoms): 10 s on 4 vCPUs (Intel Xeon).", "r²SCAN+U single point, 8 runs: from 9 s (22 atoms, 3×3×3 k-mesh, light settings) to 71 s (44 atoms, 16 k-points, spin-polarised, light settings) on 4 vCPUs (Intel Xeon), summing to 4.2 min.", "r²SCAN+U single point, 5 runs (spin-polarised): from 14 s (22 atoms, 128 k-points) to 27 s (44 atoms, 16 k-points, light settings) on 16 vCPUs (AMD EPYC), summing to 95 s.", "r²SCAN+U relaxation (22 atoms, 36 k-points, spin-polarised, 6 steps): 14 s on 16 vCPUs (AMD EPYC).", "r²SCAN+U single point with band energies, 2 runs (22 atoms, 128 k-points, spin-polarised): 12 s (bands at 3 k-points) and 60 s (bands at 42 k-points) on 16 vCPUs.", "Together these used 66 vCPU-minutes."]}}